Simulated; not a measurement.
{"formula": "K2NaBiSb2", "space_group": "Ibam", "property": "electric field gradients and quadrupole couplings", "method": {"name": "r²SCAN+rVV10", "program": "our DFT code", "known_error": "In our tests on 74 crystals, 83 quadrupole couplings of various elements lay typically 10% from the measured ones, and within 25% four times in five, though small ones can be far off."}, "notes": ["The gradients are for atoms at rest. Vzz is the tensor's principal value of largest size. A coupling is the size of eQVzz/h, for the isotope's tabulated quadrupole moment Q (Stone, IAEA, INDC(NDS)-0833, 2021, and for Bi arXiv:2503.19488). The gradients are calculated with harder PAW data than usual, which can change the gradients at elements other than Bi by about a tenth.", "Spin–orbit coupling is left out, which can move the gradients at and beside Bi and Sb. In our tests it moved some heavy elements' by next to nothing, and Bi's in Bi₂Se₃ by over half.", "The remaining notes are on the crystal's structure and ground state.", "The ground state's two gaps alone don't show whether spin–orbit coupling has inverted the bands.", "Without spin–orbit coupling, the gap in r²SCAN+rVV10 of a compound of Pb, Bi or Po can be far wider than the real one, as it is in PbTe and Bi₂Te₃.", "With spin–orbit coupling a gap in r²SCAN+rVV10 is usually too narrow, unless the bands are inverted, so it needn't be nearer the real one than the gap without."], "caution": "Some of these results are doubtful; see the notes after them.", "values": {"sites": {"K": {"Vzz_1e21_V_per_m2": -0.57, "asymmetry": 0.17, "isotope": "39K", "quadrupole_coupling_size_MHz": 0.828, "highest_NQR_line_MHz": 0.416}, "Na": {"Vzz_1e21_V_per_m2": 0.23, "asymmetry": 0.93, "isotope": "23Na", "quadrupole_coupling_size_MHz": 0.586, "highest_NQR_line_MHz": 0.332}, "Bi": {"Vzz_1e21_V_per_m2": -0.99, "asymmetry": 0.22, "Vzz_axis": "along a", "isotope": "209Bi", "quadrupole_coupling_size_MHz": 10.1, "highest_NQR_line_MHz": 1.68}, "Sb": {"Vzz_1e21_V_per_m2": -26.9, "asymmetry": 0.82, "isotope": "121Sb", "quadrupole_coupling_size_MHz": 353, "highest_NQR_line_MHz": 96.2}}}, "structure": {"cell": {"a": 7.171, "b": 16.469, "c": 7.446}, "sites": [["K", "8j", 0.243, 0.1731, 0], ["Na", "4a", 0, 0, 0.25], ["Bi", "4b", 0.5, 0, 0.25], ["Sb", "8j", 0.2396, 0.39, 0]], "relaxed_in": "r²SCAN+rVV10", "starting_structure": "a calculated one from the Alexandria database"}, "ground_state": {"method": "r²SCAN+rVV10", "program": "our DFT code", "energy_above_hull_meV_per_atom": 46, "magnetic_order": "none"}, "repeats": [{"of": "a calculation of field gradients", "report": ["Electric field gradients at Bi, by VASP in r²SCAN+rVV10, for the crystal at rest. Vzz is the tensor's principal value of largest size, in 10²¹ V/m², and η its asymmetry. C_Q is the size of eQVzz/h, for ²⁰⁹Bi, which has spin 9/2 and Q = −422 mb. Every atom is held where it was in our DFT code's calculation of the field gradients.", "Bi: Vzz = −1.16 along a and η = 0.02, so ²⁰⁹Bi has C_Q = 11.8 MHz and its highest NQR line at 1.97 MHz.", "Vzz at other sites: K −0.57, Na +0.24 (with η = 0.91, so of unsure sign), Sb −25.0 (with η = 0.81, so of unsure sign).", "Spin–orbit coupling is left out, which can move the gradients at and beside Bi and Sb.", "In our tests in r²SCAN, gradients of over 10²¹ V/m² differed between the two codes by 2.5% in the median, and by 14% or more at one site in ten. At Bi, our DFT code's come from harder PAW data than its usual ones.", "The number of sites follows from the structure, which the repeat holds, so it isn't checked."]}], "notes_on_the_results": {"notes": ["By Löwdin's projections, Bi's p orbital along the axis of Vzz holds 1.01 electrons, and the two across it 0.96 each on average. These counts move charge from anions to cations, so they compare only between sites with like neighbours, and to about 0.03 electron. In our tests an imbalance of under 0.2 electron followed the gradient poorly.", "Where the asymmetry is near 1, Vzz's sign and axis say little."]}, "run_times": {"this_property": ["Our DFT code, r²SCAN+rVV10 single point with electric field gradients (12 atoms, 96 k-points, 800 eV cutoff): 2.2 min on 4 vCPUs (Intel Xeon).", "Our DFT code, r²SCAN+rVV10 single point (12 atoms, 96 k-points): 40 s on 4 vCPUs (Intel Xeon).", "Together these used 11 vCPU-minutes."]}}